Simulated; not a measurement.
{"stack_from_the_bottom_up": "Al3Ti(112) | about 7.5 Cl atoms per nm² | Al3Ti(112)", "subject": "The electrical resistance and the adhesion of a join that holds foreign atoms, such as an etch, a precursor or the air leaves, as at the floor of a via in a chip's wiring.", "series": ["Conductors on both sides of about 7.5 Cl atoms per nm² (what changes is the conductor)", "About 7.5 foreign atoms per nm² between two crystals of Al3Ti(112) (what changes is their element)"], "method": {"structure": "Plane-wave PAW r²SCAN in our DFT code, at 0 K, with a smooth cutoff centred on 450 eV and no spin–orbit coupling. The slab has 126 atoms and 82 Å², with vacuum beyond it and a dipole correction. Its crystals share one plane lattice, at which each bulk was relaxed along the normal. Each lead's outer planes keep that bulk's spacing, and the upper ones move as one block. The rest was relaxed with 10 k-points in the plane and 0.2 eV of Gaussian smearing, without spin.", "search": "The learned potentials PET-MAD-XS and PET-MAD proposed forms, in 720 relaxations and short anneals. Those varied each crystal's translation and twin, the foreign atoms' places, those of a compound's unlike atoms, and the number of each lead's atoms at its face (by whole formula units), which come from or go to its bulk. 4 of 4 independent searches ended within 0.01 J/m² of PET-MAD's lowest. r²SCAN relaxed 14 forms, and the lowest that kept both leads' crystals whole is given, whose start PET-MAD had put 0.11 J/m² over its own. The faces, their orientation and the repeat were chosen, and the foreign atoms were kept at the join and from forming a gas's molecules, so their loss wasn't tried.", "resistance": "Landauer transmission at zero bias between two semi-infinite perfect crystals, from plane-wave PAW DFT in our DFT code, in r²SCAN, PBEsol and LAK (the meta-GGA of Lebeda, Aschebrock and Kümmel), all on one structure. The junction's potential comes from a slab of 246 atoms, with about 15 Å or more of each crystal, k-points that span 38 Å or more, a Gaussian smearing of 0.1 eV and no search for lower electronic states. Each crystal's potential comes from a bulk run of its own. The plane waves fade out smoothly around 360 eV in r²SCAN, 390 eV in PBEsol and 570 eV in LAK. The conductance per area, G, is averaged over the electrons' energies at 300 K, with the atoms at rest, and is summed over 72 inequivalent k-points in r²SCAN, on a fixed mesh of 14×10. With G₁ and G₂ the perfect crystals' ballistic conductances, the specific resistance is 1/G − (1/G₁ + 1/G₂)/2, a formula that takes the arriving electrons' directions to be randomised. 1 fΩ m² is 10⁻¹⁵ Ω m².", "adhesion": "The work of separation is the least that was found for a cut at the join, with the foreign atoms free to take any place on either face, so a fast crack may need more. The leads' atoms only relax after each such move, though that can rebuild a face. None comes from or goes to the bulk on parting, so the faces keep any vacancies of the join. The potentials relaxed 823 partings, and r²SCAN their best 6. Those came from two independent searches, whose works agreed within 0.01 J/m². They tried other places for the foreign atoms only in cuts that ran among them or within about a plane of the nearest, though then from any depth, and only relaxed the other cuts. Each half keeps the stack's plane lattice, and was shaken and relaxed by r²SCAN, with no other search for reconstructions. The energies are single points with 22 k-points and 0.15 eV of smearing, extrapolated to none, each with a search for lower electronic states, which tries other magnetic orders in r²SCAN only. PBEsol and RPBE use r²SCAN's structures, scaled evenly to their own mean volume of the two leads."}, "checks_and_errors": {"resistance": "This method missed its lab check. On sharp joins of 27 pairs of elemental metals, the main method differed from the resistances measured in cold, mostly sputtered multilayers by a factor of 1.8 on average, with 16 too high, and several off by over threefold. A magnet counted by a quarter of the sum of its two spins' resistances. Without the 4 pairs that mix most in those samples the mean factor was 1.6. Where two pairs' measurements differ by over 75%, it ordered them rightly 83% of the time. Through a layer of h-BN it was many orders of magnitude under the one measurement, whose transferred sheet may not have been in clean contact. We found no usable measurement for a conducting liner, a residue or a compound's join. As a second code, SIESTA with TBtrans repeated 88 of our smaller junctions in PBEsol, on the same structures and by the same formula. Of those, 53 had a liner or residue, and 81 were drawn at random. It gave no result on 2 more. It hadn't finished 2 more. Our DFT code's whole resistance differed from SIESTA's by a median 1.9%, and by at most 17%.", "adhesion": "Works of adhesion missed our lab check, on 12 similar pairs, nearly all with Cu. Clean cells at 0 K differed from the measurements, most of which were made hot, by 99% of their size on average (10 too high).", "our_tests_of_these_stacks": "In 12 stacks, longer leads with refined k-points moved the resistance by under 4%, but by 9% through graphene. In eight, denser k-points moved the work by under 1%. The structure is far less sure. Nearly tied forms have differed twofold in resistance. In ten such joins a repeat of 1.6 to 2 times the area, with nearly the same amount, changed the resistance by a median 11% and by up to 33%. It changed the work by a median 11% and by up to 43%, except that the weakest join's doubled. Those changes include any misses of the searches. In 12 drawn at random, a search of twice the effort from another seed ended over 0.01 J/m² lower twice and higher twice, by up to 0.09 J/m² (about 4% of a typical work). ", "limits": "A join with foreign atoms is in the lowest form that was found with the conductors' faces free to rearrange, and not as a process would leave it. Leads of one conductor are aligned or twinned, so their clean join has no ordinary grain boundary and little or no resistance, whereas two conductors' has its own. The repeat is too small for wide islands. Semilocal functionals can make an oxide or a halide conduct too well."}, "layers_in_r²SCAN": {"lower Al3Ti": {"crystal": "D022", "surface_cells": 3, "principal_strains_in_the_plane_percent": [0.0, 0.0], "strain_along_the_normal_percent": 0.0}, "Cl": {"atoms": {"Cl": 6}, "atoms_per_nm2": 7.3, "range_of_their_heights_A": 0.1}, "upper Al3Ti": {"crystal": "D022", "surface_cells": 3, "principal_strains_in_the_plane_percent": [0.0, 0.0], "strain_along_the_normal_percent": 0.0, "least_angle_between_its_closest_rows_and_those_of_the_crystal_below_deg": 0, "orientation": "the lower lead's"}, "the_conductor's_atoms_at_the_join_beyond_two_perfect_faces": 0}, "resistance": {"by_method": {"r²SCAN": {"specific_resistance_fOhm_m2": 6.02, "conductance_per_fOhm_m2": 0.1257, "perfect_crystal's_ballistic_conductance_per_fOhm_m2": 0.516, "percent_of_channels_reflected": 75.6, "change_in_the_resistance_on_every_other_k_point_percent": 2.1}, "PBEsol": {"specific_resistance_fOhm_m2": 5.12, "conductance_per_fOhm_m2": 0.1415, "perfect_crystal's_ballistic_conductance_per_fOhm_m2": 0.513, "percent_of_channels_reflected": 72.4, "change_in_the_resistance_on_every_other_k_point_percent": -1.7}, "LAK": {"specific_resistance_fOhm_m2": 6.49, "conductance_per_fOhm_m2": 0.1187, "perfect_crystal's_ballistic_conductance_per_fOhm_m2": 0.517, "percent_of_channels_reflected": 77.1, "change_in_the_resistance_on_every_other_k_point_percent": 5.1}}, "range_across_methods_as_percent_of_their_mean": 23.4, "what_it_adds_to_a_via_of_10_by_10_nm_in_r²SCAN_ohm": 60.2}, "adhesion": {"the weakest cut": {"work_of_separation_J_m2": {"r²SCAN": 0.14, "PBEsol": 0.25, "RPBE": -0.1}, "Cl_atoms_on_each_half": {"lower": 3, "upper": 3}, "outer_layers_of_each_relaxed_half_ending_at_its_face": {"lower": "9 Al + 3 Ti / 3 Cl", "upper": "9 Al + 3 Ti / 3 Cl"}, "work_functions_of_the_parted_faces_in_r²SCAN_eV": {"lower half": 4.84, "upper half": 5.03}}}, "other_low_forms": [{"upper_lead's_orientation": "turned by 180° about the normal from the given form's", "r²SCAN_energy_over_the_given_form_J_m2": 0.002, "r²SCAN_specific_resistance_fOhm_m2": 4.24}, {"upper_lead's_orientation": "turned by 180° about the normal from the given form's", "r²SCAN_energy_over_the_given_form_J_m2": 0.03, "r²SCAN_specific_resistance_fOhm_m2": 5.71}], "with_copper_for_comparison": {"Cu(111) | about 7.5 Cl atoms per nm² | Cu(111)": {"specific_resistance_fOhm_m2": {"r²SCAN": 3.69, "PBEsol": 2.92, "LAK": 4.34}, "work_of_separation_J_m2": {"r²SCAN": 0.26, "PBEsol": 0.26, "RPBE": -0.12}}}, "bonds_and_charges_in_r²SCAN": {"Cl": {"its_atoms": {"Cl": {"atoms": 6, "mean_bader_charge_e": -0.76, "mean_hirshfeld_moment_muB": 0.0}}, "their_neighbours": {"Cl-Al": {"shortest_A": 2.73}, "Cl-Cl": {"shortest_A": 3.45}, "Cl-Ti": {"shortest_A": 2.34, "within_2.96_A": {"for_each_atom": 1.0, "mean_A": 2.34}}}, "the_leads'_atoms_that_it_touches_beyond_that_range": {"Ti": {"atoms": 6, "mean_bader_charge_e": 1.05, "mean_hirshfeld_moment_muB": 0.01}}}, "the leads' deeper relaxed planes": {"lower Al3Ti": {"Al": {"atoms": 18, "mean_bader_charge_e": -0.29, "mean_hirshfeld_moment_muB": 0.0}, "Ti": {"atoms": 6, "mean_bader_charge_e": 0.88, "mean_hirshfeld_moment_muB": 0.0}}, "upper Al3Ti": {"Ti": {"atoms": 6, "mean_bader_charge_e": 0.88, "mean_hirshfeld_moment_muB": -0.01}, "Al": {"atoms": 18, "mean_bader_charge_e": -0.29, "mean_hirshfeld_moment_muB": 0.0}}}, "net_bader_charge_e_per_nm2": {"Cl": -5.6}}, "notes": ["From the bottom up, the repeat's layers of atoms around the Cl are 9 Al + 3 Ti / 6 Cl / 9 Al + 3 Ti, with 2.5 and 2.5 Å between their mean heights. One plane there is crossed by no bond of under 3.11 Å between the leads' atoms.", "A small or negative work, as in r²SCAN and RPBE, is unsure, since these methods have no long-range dispersion and only r²SCAN relaxed the gap. A negative one can mean that the rearranged halves lie lower, or that the faces repel at that gap in that method.", "r²SCAN found moments of up to 0.7 μB in the stack, 0.7 μB in the lower half and 0.7 μB in the upper half, counting the slab's far faces. The other methods' single points lost them, so those moments may be an artefact of r²SCAN."], "structure": {"about": "The relaxed slab. Its first 24 atoms and its next 24 are perfect crystal, which the lower and the upper lead continue.", "cell_A": [[7.4091, 0.0, 0.0], [-2.9722, 11.0895, 0.0], [0.0, 0.0, 38.0]], "atoms_A": [["Al", 5.18, 0.403, 8.786], ["Al", 1.72, 4.099, 8.786], ["Al", -1.741, 7.796, 8.786], ["Al", 0.233, 9.644, 8.786], ["Al", -0.255, 2.251, 8.786], ["Al", 3.694, 5.947, 8.786], ["Al", 2.463, 1.327, 8.786], ["Al", -0.998, 5.023, 8.786], ["Al", 2.951, 8.72, 8.786], ["Ti", -2.484, 10.568, 8.786], ["Ti", 4.437, 3.175, 8.786], ["Ti", 0.976, 6.871, 8.786], ["Al", 1.221, 8.589, 6.5], ["Al", 0.732, 1.196, 6.5], ["Al", 4.681, 4.893, 6.5], ["Al", -0.754, 6.741, 6.5], ["Al", 3.195, 10.438, 6.5], ["Al", 2.707, 3.045, 6.5], ["Al", -1.497, 9.513, 6.5], ["Al", 5.424, 2.12, 6.5], ["Al", 1.964, 5.817, 6.5], ["Ti", 3.938, 7.665, 6.5], ["Ti", 3.45, 0.272, 6.5], ["Ti", -0.011, 3.969, 6.5], ["Ti", 1.648, 9.447, 27.41], ["Ti", 1.159, 2.054, 27.41], ["Ti", 5.108, 5.751, 27.41], ["Al", 6.594, 0.206, 27.41], ["Al", 3.134, 3.903, 27.41], ["Al", -0.327, 7.599, 27.41], ["Al", 4.365, 8.523, 27.41], ["Al", 3.877, 1.13, 27.41], ["Al", 0.416, 4.827, 27.41], ["Al", -1.07, 10.372, 27.41], ["Al", 5.851, 2.979, 27.41], ["Al", 2.391, 6.675, 27.41], ["Ti", 5.607, 1.261, 29.696], ["Ti", 2.146, 4.957, 29.696], ["Ti", -1.314, 8.654, 29.696], ["Al", 0.172, 3.109, 29.696], ["Al", 4.121, 6.805, 29.696], ["Al", 0.66, 10.502, 29.696], ["Al", 0.915, 0.337, 29.696], ["Al", 4.864, 4.033, 29.696], ["Al", 1.403, 7.73, 29.696], ["Al", 2.89, 2.185, 29.696], ["Al", -0.571, 5.881, 29.696], ["Al", 3.378, 9.578, 29.696], ["Al", 0.77, 9.163, 15.568], ["Al", 0.281, 1.77, 15.568], ["Al", 4.23, 5.466, 15.568], ["Al", -1.287, 7.273, 15.677], ["Al", 2.661, 10.97, 15.677], ["Al", 2.173, 3.577, 15.677], ["Al", -2.163, 10.201, 15.598], ["Al", 4.758, 2.808, 15.598], ["Al", 1.297, 6.505, 15.598], ["Ti", 3.432, 8.18, 15.711], ["Ti", 2.944, 0.787, 15.711], ["Ti", -0.516, 4.483, 15.711], ["Al", -0.289, 6.218, 13.352], ["Al", 3.659, 9.914, 13.352], ["Al", 3.171, 2.522, 13.352], ["Al", 5.171, 4.37, 13.328], ["Al", 1.711, 8.066, 13.328], ["Al", 1.223, 0.673, 13.328], ["Al", 4.418, 7.154, 13.335], ["Al", 0.958, 10.85, 13.335], ["Al", 0.47, 3.457, 13.335], ["Ti", 2.452, 5.294, 13.437], ["Ti", -1.009, 8.991, 13.437], ["Ti", 5.912, 1.598, 13.437], ["Al", 6.173, 3.308, 11.075], ["Al", 2.713, 7.005, 11.075], ["Al", -0.748, 10.701, 11.075], ["Al", 4.189, 1.457, 11.082], ["Al", 0.728, 5.154, 11.082], ["Al", 4.677, 8.85, 11.082], ["Al", 3.441, 4.239, 11.078], ["Al", -0.019, 7.936, 11.078], ["Al", 6.902, 0.543, 11.078], ["Ti", 1.479, 2.38, 11.067], ["Ti", 5.427, 6.077, 11.067], ["Ti", 1.967, 9.773, 11.067], ["Ti", 6.113, 0.746, 20.486], ["Ti", 2.652, 4.443, 20.486], ["Ti", -0.808, 8.139, 20.486], ["Al", 0.839, 2.421, 20.599], ["Al", 4.787, 6.118, 20.599], ["Al", 1.327, 9.814, 20.599], ["Al", -1.606, 10.853, 20.629], ["Al", 5.315, 3.46, 20.629], ["Al", 1.854, 7.156, 20.629], ["Al", 3.423, 1.653, 20.52], ["Al", -0.037, 5.349, 20.52], ["Al", 3.911, 9.045, 20.52], ["Ti", -0.316, 3.632, 22.76], ["Ti", 3.633, 7.328, 22.76], ["Ti", 0.172, 11.025, 22.76], ["Al", 1.666, 5.469, 22.862], ["Al", -1.794, 9.165, 22.862], ["Al", 5.127, 1.772, 22.862], ["Al", 2.425, 2.708, 22.845], ["Al", -1.035, 6.404, 22.845], ["Al", 2.913, 10.101, 22.845], ["Al", 4.374, 4.556, 22.869], ["Al", 0.913, 8.253, 22.869], ["Al", 0.425, 0.86, 22.869], ["Ti", 0.657, 6.545, 25.129], ["Ti", 4.606, 10.242, 25.129], ["Ti", 4.117, 2.849, 25.129], ["Al", 2.643, 8.383, 25.118], ["Al", 2.155, 0.99, 25.118], ["Al", 6.104, 4.686, 25.118], ["Al", 3.371, 5.617, 25.122], ["Al", -0.089, 9.314, 25.122], ["Al", 6.832, 1.921, 25.122], ["Al", 5.356, 7.469, 25.114], ["Al", 4.868, 0.076, 25.114], ["Al", 1.407, 3.772, 25.114], ["Cl", -0.651, 4.361, 18.048], ["Cl", 2.809, 0.665, 18.048], ["Cl", 2.787, 4.565, 18.149], ["Cl", -0.673, 8.261, 18.149], ["Cl", 6.248, 0.867, 18.149], ["Cl", 3.297, 8.059, 18.048]]}, "run_times": ["r²SCAN relaxation of a bulk crystal, in our DFT code (4 atoms): 20 s on 16 vCPUs (Intel Xeon).", "r²SCAN relaxation of the bulk crystals on their common plane lattice, in our DFT code (4 atoms): 31 s on 16 vCPUs (AMD EPYC).", "search for the stack's forms with the learned potentials PET-MAD-XS and PET-MAD, 4 runs (126 atoms): 890 to 1,449 s each on 16 vCPUs (Intel Xeon).", "r²SCAN relaxation of the stack, in our DFT code, 14 runs (122 to 134 atoms): 149 to 1,006 s each on 16 vCPUs (AMD EPYC, Intel Xeon).", "r²SCAN single point of a strained bulk crystal, in our DFT code (4 atoms): 56 s on 16 vCPUs (AMD EPYC).", "r²SCAN single point, in our DFT code, 3 runs (126 atoms): 64 to 82 s each on one H100.", "search for the weakest cut with the learned potentials PET-MAD-XS and PET-MAD, 2 runs (126 atoms): 184 to 320 s each on 16 vCPUs (AMD EPYC).", "r²SCAN relaxation of one of the parted halves, in our DFT code, 12 runs (62 to 64 atoms): 63 to 213 s each on 16 vCPUs (AMD EPYC, Intel Xeon).", "r²SCAN single point, in our DFT code, 2 runs (63 atoms): 1,293 to 1,499 s each on 16 vCPUs (Intel Xeon).", "PBEsol relaxation of a bulk crystal, in our DFT code (4 atoms): 31 s on 16 vCPUs (Intel Xeon).", "PBEsol single point, in our DFT code, 2 runs (63 atoms): 154 to 214 s each on 16 vCPUs (AMD EPYC, Intel Xeon).", "RPBE relaxation of a bulk crystal, in our DFT code (4 atoms): 55 s on 16 vCPUs (Intel Xeon).", "RPBE single point, in our DFT code, 2 runs (63 atoms): 121 to 126 s each on 16 vCPUs (AMD EPYC, AMD EPYC 9R45).", "PBEsol single point, in our DFT code (126 atoms): 20 s on one H100.", "RPBE single point, in our DFT code (126 atoms): 19 s on one H100.", "r²SCAN transmission in our DFT code, 3 runs (246 atoms): 63 to 80 s each on one H100.", "PBEsol transmission in our DFT code (246 atoms): 73 s on one H100.", "LAK transmission in our DFT code (246 atoms): 123 s on one H100."]}